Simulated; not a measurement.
{"conductor": "WC (WC type)", "space_group": "P-6m2 (187)", "shape": "a free-standing (0001) film with both faces ending in W", "atoms_in_the_bare_cut's_repeat": "W9C8", "nominal_thickness_nm_at_r²SCAN's_lattice": 2.41, "series": ["The (0001) films of WC (WC type) with both faces ending in W"], "about": "The ballistic conductance counts the channels that are open along the current, with the atoms at rest. It's the most that this perfect periodic structure could pass, with ideal contacts, and isn't a resistivity: a real line conducts far less once it's longer than a mean free path, and roughness can scatter its surface's states most.", "method": "Plane-wave PAW DFT in VASP, in r²SCAN, PBEsol, RPBE and PBEsol+SOC, at 450 eV, with the datasets C and W_sv, about 15 Å of vacuum and no dipole correction. The structure is r²SCAN's, and in PBEsol and RPBE it's scaled evenly to that method's own bulk volume, without being relaxed again. PBEsol+SOC adds spin–orbit coupling to PBEsol's converged potential, without further self-consistency. The self-consistent run, which gives the work function, has a Gaussian smearing of 0.06 eV, and k-points that span 60 Å or more. In its fixed potential we took the bands and their slopes at 466 k-points in r²SCAN, on a mesh that is 2 times as fine near the Fermi level. Our own script then continued each level linearly across its cell of that mesh, found the chemical potential at 300 K, and averaged the number of open channels over the electrons' energies. The bulk's values are calculated likewise, along the same direction. The nominal thickness is that of a layer that holds the conductor's atoms at the bulk's mean volume for an atom. The excess energy is at 0 K, over as much of the bulk crystal as its atoms make, with the rest as W metal. That is a lower bound, as the conductor may form a richer compound before it can stand beside that element. 1 fΩ m² is 10⁻¹⁵ Ω m², and one quantum is 77.5 µS.", "structure_found_by": "It's a flat cut through the crystal. It keeps r²SCAN's bulk lattice along its plane, in the shortest repeat. PBEsol relaxed all its atoms, both as cut and from a shaken start with no symmetry. The shaken one ended no lower, to within 6 meV, so r²SCAN then relaxed the other. Longer repeats and other packings weren't searched, so it needn't be the lowest form, and a real film might reconstruct or break up. r²SCAN's relaxation has 0.1 eV of smearing, and k-points that span 40 Å or more. With those it also tried a start with parallel moments and one with mixed signs. No moment of 0.1 μB stayed that lowers the cell by 3 meV, so the final runs start with no spin.", "tests": "Our sums gave free electrons' exact conductance within 1% in one, two and three dimensions, but they can miscount at a node or a small gap, usually upwards, unless the mesh there is very fine. Several metals' bulk conductances are within about 1% of those that a second code, our DFT code, gave by another method, and CoSi's and CuAl2's within 3%. A finer mesh moved most tested bulks' by at most about 1%. In seven films, of Cu, Ru, Mo, NiAl, MoP, CoSi and NbAs, a cutoff of 600 eV, 5 Å more vacuum, denser k-points or a finer mesh for the bands moved r²SCAN's conductance by at most 1.1%, its excess energy by 0.4% and its work function by 0.03 eV (0.7%). ", "lab_check": "The conductance hasn't been checked against measurements. The work functions missed our check, on 24 clean faces of ten elements, in films of 1.5 nm or more, against Derry, Kern and Worth's recommended values (as arXiv:1902.07811 quotes them). On average r²SCAN's were 0.28 eV (5.9%) off, PBEsol's 0.20 eV (4.2%) and RPBE's 0.41 eV (8.7%), mostly too low, where our mark was 5%. Their changes between faces were 38 to 43% off, against a mark of 35%, though about 89% had the right sign.", "results": {"r²SCAN": {"ballistic_conductance_along": {"[11-20]": {"in_quanta_of_2e2_over_h_per_nm_of_width": 9.54, "per_area_of_the_cross_section_per_fOhm_m2": 0.306, "the_bulk's_per_fOhm_m2": 0.264, "over_the_bulk's": 1.16, "quanta_with_the_chemical_potential_shifted_by_eV": {"-0.2": 12.5, "-0.1": 11.0, "+0.1": 8.48, "+0.2": 7.66}, "conductivity_over_the_bulk's_if_all_states_had_one_lifetime": 1.14}, "[1-100]": {"in_quanta_of_2e2_over_h_per_nm_of_width": 9.5, "per_area_of_the_cross_section_per_fOhm_m2": 0.305, "the_bulk's_per_fOhm_m2": 0.264, "over_the_bulk's": 1.15, "quanta_with_the_chemical_potential_shifted_by_eV": {"-0.2": 12.4, "-0.1": 10.9, "+0.1": 8.46, "+0.2": 7.67}, "conductivity_over_the_bulk's_if_all_states_had_one_lifetime": 1.14}}, "density_of_states_at_the_chemical_potential_per_eV_and_atom_of_the_conductor": 0.159, "the_bulk's_density_of_states": 0.135, "work_function_eV": 5.13, "excess_energy_eV_per_atom": 0.192, "excess_energy_per_nominal_surface_J_m2": 3.54}, "PBEsol": {"lengths_scaled_by": 0.9952, "ballistic_conductance_along": {"[11-20]": {"in_quanta_of_2e2_over_h_per_nm_of_width": 10.9, "per_area_of_the_cross_section_per_fOhm_m2": 0.353, "the_bulk's_per_fOhm_m2": 0.303, "over_the_bulk's": 1.16, "quanta_with_the_chemical_potential_shifted_by_eV": {"-0.2": 13.9, "-0.1": 11.7, "+0.1": 9.96, "+0.2": 8.65}, "conductivity_over_the_bulk's_if_all_states_had_one_lifetime": 1.16}, "[1-100]": {"in_quanta_of_2e2_over_h_per_nm_of_width": 10.9, "per_area_of_the_cross_section_per_fOhm_m2": 0.352, "the_bulk's_per_fOhm_m2": 0.303, "over_the_bulk's": 1.16, "quanta_with_the_chemical_potential_shifted_by_eV": {"-0.2": 13.9, "-0.1": 11.7, "+0.1": 9.96, "+0.2": 8.69}, "conductivity_over_the_bulk's_if_all_states_had_one_lifetime": 1.16}}, "density_of_states_at_the_chemical_potential_per_eV_and_atom_of_the_conductor": 0.166, "the_bulk's_density_of_states": 0.15, "work_function_eV": 5.03, "excess_energy_eV_per_atom": 0.194, "excess_energy_per_nominal_surface_J_m2": 3.63}, "RPBE": {"lengths_scaled_by": 1.0065, "ballistic_conductance_along": {"[11-20]": {"in_quanta_of_2e2_over_h_per_nm_of_width": 10.1, "per_area_of_the_cross_section_per_fOhm_m2": 0.323, "the_bulk's_per_fOhm_m2": 0.275, "over_the_bulk's": 1.17, "quanta_with_the_chemical_potential_shifted_by_eV": {"-0.2": 13.3, "-0.1": 11.4, "+0.1": 8.93, "+0.2": 8.03}, "conductivity_over_the_bulk's_if_all_states_had_one_lifetime": 1.16}, "[1-100]": {"in_quanta_of_2e2_over_h_per_nm_of_width": 10.1, "per_area_of_the_cross_section_per_fOhm_m2": 0.322, "the_bulk's_per_fOhm_m2": 0.275, "over_the_bulk's": 1.17, "quanta_with_the_chemical_potential_shifted_by_eV": {"-0.2": 13.2, "-0.1": 11.3, "+0.1": 8.93, "+0.2": 8.05}, "conductivity_over_the_bulk's_if_all_states_had_one_lifetime": 1.16}}, "density_of_states_at_the_chemical_potential_per_eV_and_atom_of_the_conductor": 0.177, "the_bulk's_density_of_states": 0.151, "work_function_eV": 4.86, "excess_energy_eV_per_atom": 0.171, "excess_energy_per_nominal_surface_J_m2": 3.12}, "PBEsol+SOC": {"lengths_scaled_by": 0.9952, "ballistic_conductance_along": {"[11-20]": {"in_quanta_of_2e2_over_h_per_nm_of_width": 10.8, "per_area_of_the_cross_section_per_fOhm_m2": 0.347, "the_bulk's_per_fOhm_m2": 0.298, "over_the_bulk's": 1.16, "quanta_with_the_chemical_potential_shifted_by_eV": {"-0.2": 13.0, "-0.1": 11.3, "+0.1": 9.9, "+0.2": 8.91}, "conductivity_over_the_bulk's_if_all_states_had_one_lifetime": 1.14}, "[1-100]": {"in_quanta_of_2e2_over_h_per_nm_of_width": 10.8, "per_area_of_the_cross_section_per_fOhm_m2": 0.347, "the_bulk's_per_fOhm_m2": 0.298, "over_the_bulk's": 1.17, "quanta_with_the_chemical_potential_shifted_by_eV": {"-0.2": 12.9, "-0.1": 11.2, "+0.1": 9.94, "+0.2": 9.0}, "conductivity_over_the_bulk's_if_all_states_had_one_lifetime": 1.14}}, "density_of_states_at_the_chemical_potential_per_eV_and_atom_of_the_conductor": 0.176, "the_bulk's_density_of_states": 0.156}}, "agreement_on_the_conductance_per_area": {"[11-20]": {"range_across_methods_as_percent_of_their_mean": 14, "it_is": "above the bulk's in every method"}, "[1-100]": {"range_across_methods_as_percent_of_their_mean": 14, "it_is": "above the bulk's in every method"}}, "inside_the_film": {"about": "In r²SCAN. The shares of the conductance along [11-20] weigh each state by its projections on the atoms' spheres, which favour d orbitals.", "layers": 17, "spacings_of_the_top_layers_in_the_bulk_and_here_A": [[1.42, 1.356], [1.42, 1.447], [1.42, 1.409]], "percent_of_the_conductance_by_layer_from_the_top": [["W", 19.8], ["C", 2.3], ["W", 7.7], ["C", 1.1], ["W", 6.7], ["C", 1.1], ["W", 6.7], ["C", 1.2], ["W", 6.8], ["C", 1.2], ["W", 6.7], ["C", 1.1], ["W", 6.7], ["C", 1.1], ["W", 7.7], ["C", 2.3], ["W", 19.8]]}, "structure_in_r²SCAN": {"repeat_A": [[2.9164, 0.0, 0.0], [1.4582, 2.5256, 0.0]], "currents'_directions": {"[11-20]": [1.0, 0.0, 0.0], "[1-100]": [0.0, -1.0, 0.0]}, "atoms_A": [["W", 0.0, 0.0, 7.527], ["C", 1.458, 0.842, 8.883], ["W", 0.0, 0.0, 10.33], ["C", 1.458, 0.842, 11.739], ["W", 0.0, 0.0, 13.175], ["C", 1.458, 0.842, 14.585], ["W", 0.0, 0.0, 16.012], ["C", 1.458, 0.842, 17.429], ["W", 0.0, 0.0, 18.85], ["C", 1.458, 0.842, 20.271], ["W", 0.0, 0.0, 21.688], ["C", 1.458, 0.842, 23.115], ["W", 0.0, 0.0, 24.525], ["C", 1.458, 0.842, 25.961], ["W", 0.0, 0.0, 27.37], ["C", 1.458, 0.842, 28.817], ["W", 0.0, 0.0, 30.173]]}, "run_times": ["r²SCAN relaxation of a bulk crystal, in VASP, 4 runs (1 to 2 atoms): 13 to 41 s each on 16 vCPUs (AMD EPYC, Intel Xeon).", "r²SCAN bands of a bulk crystal, in VASP (2 atoms): 1,062 s on 16 vCPUs (AMD EPYC).", "PBEsol relaxation of a bulk crystal, in VASP, 4 runs (1 to 2 atoms): 5 to 50 s each on 16 vCPUs (AMD EPYC, Intel Xeon).", "PBEsol bands of a bulk crystal, in VASP (2 atoms): 257 s on 16 vCPUs (AMD EPYC).", "RPBE relaxation of a bulk crystal, in VASP, 4 runs (1 to 2 atoms): 10 to 38 s each on 16 vCPUs (AMD EPYC, Intel Xeon).", "RPBE bands of a bulk crystal, in VASP (2 atoms): 310 s on 16 vCPUs (AMD EPYC).", "PBEsol bands with spin–orbit coupling of a bulk crystal, in VASP (2 atoms): 1,563 s on 16 vCPUs (AMD EPYC).", "PBEsol relaxation of a film, in VASP, 2 runs (17 atoms): 393 to 1,600 s each on 16 vCPUs (AMD EPYC).", "r²SCAN relaxation of a film, in VASP (17 atoms): 940 s on 16 vCPUs (AMD EPYC).", "r²SCAN single point of a film, in VASP, 2 runs (17 atoms): 695 to 1,146 s each on 16 vCPUs (AMD EPYC, Intel Xeon).", "r²SCAN bands of a film, in VASP (17 atoms): 3,629 s on 16 vCPUs (AMD EPYC).", "r²SCAN single point of a bulk crystal, in VASP, 2 runs (1 to 2 atoms): 15 to 33 s each on 16 vCPUs (AMD EPYC, Intel Xeon).", "PBEsol bands of a film, in VASP (17 atoms): 2,631 s on 16 vCPUs (AMD EPYC).", "PBEsol single point of a bulk crystal, in VASP, 2 runs (1 to 2 atoms): 16 to 19 s each on 16 vCPUs (AMD EPYC, Intel Xeon).", "RPBE bands of a film, in VASP (17 atoms): 1,662 s on 16 vCPUs (Intel Xeon).", "RPBE single point of a bulk crystal, in VASP, 2 runs (1 to 2 atoms): 11 to 18 s each on 16 vCPUs (AMD EPYC, Intel Xeon).", "PBEsol bands with spin–orbit coupling of a film, in VASP (17 atoms): 7,007 s on 16 vCPUs (AMD EPYC)."]}